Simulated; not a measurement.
{"material": "amorphous AlN on Ge₇Sn", "family": "amorphous insulators on silicon, germanium and other cubic channels", "design": {"channel": "Ge7Sn", "host": "Al", "guest": null, "share": 0.2, "nitrogen": 1}, "what": "one periodic stack of amorphous AlN and Ge₇Sn(001), with two interfaces", "formula": "Al95Sn12Ge76N105O", "method": "A stack is periodic, with two abrupt interfaces on Ge₇Sn(001), and has no native oxide, interlayer, hydrogen or fixed charge. The insulator has just enough extra anions to take the electrons of the faces' cut bonds. The channel is an unstrained, ordered cell of eight atoms, and not a random alloy. The insulator was melted and quenched between the faces by the learned potential PET-MAD, with every mass set to 25 u, under restraints that keep the channel whole, its back bonds free of anions, the anions apart and the film unpolarised. Then r²SCAN relaxed it for up to about eight steps at one k-point, with the channel's inner planes held, and lined up the two sides by the potentials at their atoms. The insulator's edges are medians over 6 cells of the glass alone, which PET-MAD quenched and r²SCAN relaxed. They are from PBE0 with 1/ε∞ of exact exchange, in one snapshot of PET-MAD's zero-point and 300 K vibrations. The channel's edges are HSE06's at r²SCAN's lattice, with the valence edge raised as spin–orbit coupling raises r²SCAN's. The code is our DFT code, but for the channel's lattice and spin–orbit shift and the glass's ε∞, which are VASP's.", "check_against_measurements": {"summary": "This method failed its check, against internal photoemission from one group on 12 channels and photoemission from seven groups on silicon. Between channels, a change in the insulator's conduction edge over the channel's valence edge was 0.68 eV off (root mean square), where 0.5 was allowed and predicting no change gives 0.70. A change of insulator was 0.69 eV off for electrons, against 0.64, and 0.87 for holes, against 0.92. Without silica, both were about twice as far off as predicting no change. Against internal photoemission, the conduction edges of insulators other than silica lay 0.5 eV too low on silicon, on average, and 0.5 eV too high on germanium. Barriers for holes were 0.7 eV too high on average, and Al₂O₃'s and HfO₂'s on silicon 0.9 to 2.3 eV too high. Nine of the alloy channels weren't compared, SiGe among them. The channel's gap, which the barrier for electrons subtracts, is unchecked, as are the density, the permittivity and the bonds.", "properties": {}}, "caveats": ["The potential feels no long-range field, and it sets where the ions near the interface end up, and so the interface's dipole. Melting eight pairs again in r²SCAN moved their mean barriers by up to 0.7 eV, and the standard errors leave that out.", "A stack has a gap if r²SCAN gives it over 0.3 eV at its one k-point. The others are averaged in, and the mean is unsound if they are the majority.", "By our own rule, a cell is partly crystallised if its cations' strongest Bragg peak is over half a perfect crystal's. Glassy ones have 0.15 to 0.4 of it, and some lie between.", "The hybrid's gaps of these glasses can miss those of real films by about 2 eV either way. Silica's is 9.9 eV against a measured 8.9 (Afanas'ev and Stesmans, 2000)."], "caution": "Some of these results are doubtful; see the notes after them.", "this_stack": {"electron_barrier_ev": null, "hole_barrier_ev": null, "r2scan_gap_at_one_k_point_ev": 0.045}, "mean_of_all_stacks": {"electron_barrier_ev": null, "hole_barrier_ev": null, "percent_with_a_gap": 0.0}, "partly_crystallised": false, "strongest_bragg_peak_of_the_cations": 0.165, "mean_atom_of_the_channel_faces": {"bonds_to_insulator_anions": 1.625, "bonds_to_insulator_cations": 0.438, "bonds_along_the_face": 0.25, "share_with_under_four_bonds": 0.125}, "largest_force_left_ev_angstrom": 0.269, "quench_ps": 13.8, "structure_from_learned_potential": {"lattice_angstrom": [[11.592, 0.0, 0.0], [0.0, 11.592, 0.0], [0.0, 0.0, 34.446]], "sites_fractional": [["Ge", 0.0273, 0.9885, 0.4181], ["Ge", 0.2984, 0.2358, 0.4335], ["Ge", 0.0146, 0.5831, 0.44], ["Ge", 0.2348, 0.7828, 0.429], ["Ge", 0.5828, 0.0668, 0.4373], ["Ge", 0.7344, 0.3089, 0.4208], ["Ge", 0.5399, 0.5394, 0.4148], ["Ge", 0.6814, 0.7111, 0.4233], ["Ge", 0.142, 0.3572, 0.394], ["Sn", 0.4103, 0.1105, 0.3827], ["Ge", 0.1379, 0.8728, 0.3728], ["Sn", 0.3612, 0.6414, 0.3843], ["Ge", 0.626, 0.3968, 0.3695], ["Sn", 0.8717, 0.1386, 0.3902], ["Ge", 0.6263, 0.8919, 0.3849], ["Sn", 0.8681, 0.6434, 0.3841], ["Ge", 0.0079, 0.2549, 0.3422], ["Ge", 0.2582, 0.0055, 0.3358], ["Ge", 0.0033, 0.7551, 0.3355], ["Ge", 0.2437, 0.4933, 0.3416], ["Ge", 0.5062, 0.2569, 0.3353], ["Ge", 0.755, 0.0034, 0.3397], ["Ge", 0.5024, 0.7616, 0.3391], ["Ge", 0.7611, 0.5095, 0.3336], ["Ge", 0.125, 0.125, 0.2959], ["Ge", 0.375, 0.375, 0.2959], ["Ge", 0.125, 0.625, 0.2959], ["Ge", 0.375, 0.875, 0.2959], ["Ge", 0.625, 0.125, 0.2959], ["Ge", 0.875, 0.375, 0.2959], ["Ge", 0.625, 0.625, 0.2959], ["Ge", 0.875, 0.875, 0.2959], ["Ge", 0.0041, 0.9959, 0.2552], ["Ge", 0.2459, 0.2541, 0.2552], ["Ge", 0.0041, 0.4959, 0.2552], ["Ge", 0.2459, 0.7541, 0.2552], ["Ge", 0.5041, 0.9959, 0.2552], ["Ge", 0.7459, 0.2541, 0.2552], ["Ge", 0.5041, 0.4959, 0.2552], ["Ge", 0.7459, 0.7541, 0.2552], ["Ge", 0.125, 0.375, 0.2117], ["Sn", 0.375, 0.125, 0.2117], ["Ge", 0.125, 0.875, 0.2117], ["Sn", 0.375, 0.625, 0.2117], ["Ge", 0.625, 0.375, 0.2117], ["Sn", 0.875, 0.125, 0.2117], ["Ge", 0.625, 0.875, 0.2117], ["Sn", 0.875, 0.625, 0.2117], ["Ge", 0.0041, 0.2541, 0.1683], ["Ge", 0.2459, 0.9959, 0.1683], ["Ge", 0.0041, 0.7541, 0.1683], ["Ge", 0.2459, 0.4959, 0.1683], ["Ge", 0.5041, 0.2541, 0.1683], ["Ge", 0.7459, 0.9959, 0.1683], ["Ge", 0.5041, 0.7541, 0.1683], ["Ge", 0.7459, 0.4959, 0.1683], ["Ge", 0.125, 0.125, 0.1276], ["Ge", 0.375, 0.375, 0.1276], ["Ge", 0.125, 0.625, 0.1276], ["Ge", 0.375, 0.875, 0.1276], ["Ge", 0.625, 0.125, 0.1276], ["Ge", 0.875, 0.375, 0.1276], ["Ge", 0.625, 0.625, 0.1276], ["Ge", 0.875, 0.875, 0.1276], ["Ge", 0.9902, 0.0031, 0.0872], ["Ge", 0.2622, 0.2438, 0.0864], ["Ge", 0.0034, 0.4986, 0.0863], ["Ge", 0.2494, 0.753, 0.0847], ["Ge", 0.51, 0.9872, 0.0843], ["Ge", 0.7434, 0.2521, 0.0838], ["Ge", 0.4923, 0.5038, 0.0862], ["Ge", 0.7588, 0.7443, 0.0856], ["Ge", 0.1254, 0.366, 0.0495], ["Sn", 0.397, 0.1214, 0.0358], ["Ge", 0.1312, 0.8965, 0.0472], ["Sn", 0.3554, 0.6092, 0.0349], ["Ge", 0.6157, 0.385, 0.0442], ["Sn", 0.8487, 0.1026, 0.0363], ["Ge", 0.6256, 0.8471, 0.0425], ["Sn", 0.894, 0.6295, 0.0358], ["Ge", 0.0334, 0.2155, 0.0117], ["Ge", 0.1942, 0.063, 0.0059], ["Ge", 0.0624, 0.7595, 0.9986], ["Ge", 0.2293, 0.4426, 0.9908], ["Ge", 0.4833, 0.2962, 0.9933], ["Ge", 0.7152, 0.9489, 0.9861], ["Ge", 0.5191, 0.7148, 0.9939], ["Ge", 0.7277, 0.5118, 0.9995], ["Al", 0.7238, 0.5671, 0.9258], ["N", 0.5084, 0.0298, 0.559], ["Al", 0.6844, 0.5496, 0.6503], ["N", 0.2603, 0.9128, 0.8972], ["N", 0.2437, 0.9696, 0.5914], ["Al", 0.0958, 0.1614, 0.9284], ["N", 0.8355, 0.2984, 0.7996], ["Al", 0.0674, 0.1966, 0.6452], ["Al", 0.813, 0.4552, 0.7105], ["Al", 0.354, 0.0509, 0.5616], ["N", 0.6023, 0.8943, 0.7035], ["N", 0.5934, 0.4186, 0.6647], ["Al", 0.2946, 0.907, 0.8439], ["Al", 0.4032, 0.1341, 0.7135], ["N", 0.2306, 0.2004, 0.8979], ["N", 0.7957, 0.4474, 0.9558], ["Al", 0.2829, 0.7816, 0.9296], ["N", 0.221, 0.7979, 0.6601], ["Al", 0.5951, 0.1396, 0.9361], ["Al", 0.7947, 0.1436, 0.6782], ["Al", 0.1857, 0.4188, 0.7922], ["Al", 0.4918, 0.6753, 0.908], ["Al", 0.911, 0.3989, 0.4768], ["N", 0.1888, 0.8028, 0.8199], ["Al", 0.2567, 0.8358, 0.5582], ["N", 0.5865, 0.8039, 0.8991], ["N", 0.6501, 0.1343, 0.6473], ["Al", 0.4591, 0.3073, 0.7835], ["Al", 0.9735, 0.9386, 0.6515], ["N", 0.123, 0.6891, 0.4524], ["N", 0.7523, 0.5481, 0.8175], ["Al", 0.9411, 0.6908, 0.759], ["Al", 0.5911, 0.7801, 0.6665], ["Al", 0.8794, 0.9916, 0.5577], ["N", 0.8007, 0.1145, 0.8535], ["Al", 0.7445, 0.3311, 0.5406], ["Al", 0.493, 0.9193, 0.5176], ["N", 0.3268, 0.6641, 0.8963], ["Al", 0.8735, 0.4621, 0.7911], ["Al", 0.858, 0.363, 0.6208], ["Al", 0.1266, 0.6617, 0.5054], ["Al", 0.5745, 0.0472, 0.7797], ["N", 0.3307, 0.9235, 0.5176], ["N", 0.078, 0.5671, 0.6675], ["Al", 0.2515, 0.9577, 0.6484], ["Al", 0.8613, 0.3035, 0.9487], ["N", 0.5856, 0.8689, 0.6219], ["N", 0.3983, 0.0154, 0.6718], ["Al", 0.4607, 0.4722, 0.6412], ["Al", 0.0683, 0.5672, 0.8359], ["Al", 0.8586, 0.2202, 0.7537], ["N", 0.4708, 0.0629, 0.9028], ["Al", 0.035, 0.4223, 0.9147], ["Al", 0.9941, 0.6915, 0.9083], ["Al", 0.6087, 0.3551, 0.7149], ["N", 0.4184, 0.7919, 0.8322], ["N", 0.5999, 0.8128, 0.5434], ["Al", 0.191, 0.4724, 0.6465], ["Al", 0.6948, 0.5318, 0.482], ["Al", 0.6135, 0.1122, 0.529], ["Al", 0.6807, 0.8419, 0.7498], ["Al", 0.9428, 0.6117, 0.6391], ["N", 0.4417, 0.3252, 0.6145], ["Al", 0.7338, 0.788, 0.5148], ["Al", 0.2385, 0.3131, 0.7134], ["Al", 0.2437, 0.971, 0.4749], ["N", 0.8339, 0.4912, 0.655], ["N", 0.7394, 0.0589, 0.5648], ["N", 0.7995, 0.9087, 0.9425], ["N", 0.7651, 0.178, 0.9343], ["Al", 0.1343, 0.4411, 0.4918], ["Al", 0.2308, 0.1943, 0.8415], ["Al", 0.8216, 0.6761, 0.842], ["Al", 0.5317, 0.3147, 0.4766], ["Al", 0.3934, 0.4837, 0.4941], ["N", 0.3289, 0.5534, 0.6589], ["N", 0.6378, 0.6226, 0.9727], ["N", 0.1881, 0.0447, 0.9538], ["Al", 0.4823, 0.0819, 0.8469], ["N", 0.1912, 0.3101, 0.6611], ["N", 0.7152, 0.3128, 0.5949], ["Al", 0.535, 0.3881, 0.9044], ["N", 0.7165, 0.6897, 0.4743], ["Al", 0.6373, 0.4747, 0.8462], ["N", 0.999, 0.0539, 0.9064], ["N", 0.3353, 0.2093, 0.5557], ["Al", 0.7527, 0.8085, 0.9013], ["N", 0.3512, 0.7093, 0.5801], ["N", 0.47, 0.2789, 0.7286], ["N", 0.728, 0.998, 0.7686], ["N", 0.95, 0.9558, 0.8159], ["N", 0.0838, 0.9427, 0.4629], ["Al", 0.5978, 0.5143, 0.5636], ["Al", 0.5153, 0.9168, 0.9299], ["Al", 0.8225, 0.8065, 0.6864], ["Al", 0.4607, 0.3094, 0.56], ["N", 0.9218, 0.5276, 0.7426], ["Al", 0.0282, 0.823, 0.8331], ["Al", 0.3281, 0.7078, 0.6341], ["N", 0.8949, 0.2072, 0.6387], ["Al", 0.5831, 0.8292, 0.8449], ["N", 0.5389, 0.2839, 0.9448], ["Al", 0.6298, 0.5663, 0.7776], ["Al", 0.5624, 0.9985, 0.6589], ["Al", 0.7608, 0.1609, 0.6064], ["N", 0.864, 0.2787, 0.5072], ["Al", 0.6265, 0.9446, 0.5791], ["Al", 0.2411, 0.531, 0.897], ["Al", 0.9612, 0.0687, 0.8546], ["Al", 0.8613, 0.9733, 0.7383], ["N", 0.361, 0.3303, 0.4755], ["N", 0.5892, 0.2703, 0.5255], ["N", 0.0709, 0.5614, 0.8897], ["Al", 0.7859, 0.2465, 0.8857], ["N", 0.4432, 0.7466, 0.6709], ["N", 0.106, 0.0393, 0.6652], ["N", 0.9301, 0.3238, 0.8894], ["Al", 0.372, 0.4411, 0.8366], ["N", 0.0126, 0.0553, 0.5333], ["N", 0.5857, 0.0114, 0.4854], ["Al", 0.9952, 0.2051, 0.5195], ["Al", 0.092, 0.3502, 0.5726], ["N", 0.0704, 0.1669, 0.8278], ["N", 0.1622, 0.9685, 0.7598], ["N", 0.2404, 0.5433, 0.8301], ["Al", 0.121, 0.0697, 0.7185], ["Al", 0.0755, 0.5379, 0.7228], ["N", 0.8386, 0.8044, 0.7401], ["N", 0.4403, 0.0152, 0.7507], ["Al", 0.7656, 0.97, 0.8234], ["N", 0.5901, 0.5422, 0.8952], ["N", 0.6124, 0.2241, 0.4416], ["Al", 0.264, 0.2326, 0.5095], ["N", 0.7843, 0.4376, 0.448], ["Al", 0.0981, 0.0463, 0.5822], ["Al", 0.9727, 0.2988, 0.8348], ["N", 0.6769, 0.4816, 0.7366], ["Al", 0.4501, 0.7637, 0.7818], ["N", 0.7712, 0.271, 0.713], ["Al", 0.0462, 0.0502, 0.7883], ["N", 0.5407, 0.4829, 0.467], ["N", 0.1209, 0.3056, 0.5179], ["N", 0.4316, 0.7855, 0.9544], ["N", 0.3037, 0.3144, 0.8102], ["N", 0.8447, 0.9807, 0.6828], ["Al", 0.2757, 0.2829, 0.6081], ["N", 0.8303, 0.6631, 0.9014], ["N", 0.9458, 0.4015, 0.5782], ["N", 0.3782, 0.4147, 0.8895], ["N", 0.0918, 0.7056, 0.7363], ["N", 0.1867, 0.4378, 0.7397], ["Al", 0.4354, 0.8933, 0.7109], ["N", 0.8731, 0.8538, 0.5281], ["N", 0.5843, 0.0117, 0.9676], ["N", 0.2472, 0.5485, 0.5099], ["N", 0.9687, 0.1048, 0.7439], ["N", 0.1813, 0.4366, 0.9387], ["N", 0.1093, 0.7907, 0.5374], ["N", 0.513, 0.4625, 0.8079], ["N", 0.7519, 0.8202, 0.8454], ["N", 0.0123, 0.2645, 0.9608], ["Al", 0.1903, 0.8071, 0.7642], ["N", 0.6588, 0.3269, 0.8673], ["N", 0.2553, 0.1266, 0.4687], ["Al", 0.3407, 0.6734, 0.7014], ["Al", 0.0938, 0.7284, 0.6812], ["N", 0.3386, 0.3373, 0.9783], ["N", 0.0158, 0.8252, 0.8849], ["N", 0.4506, 0.4717, 0.5453], ["N", 0.1192, 0.766, 0.9505], ["N", 0.5977, 0.7264, 0.7748], ["N", 0.0308, 0.4301, 0.8127], ["Al", 0.6951, 0.2346, 0.8228], ["N", 0.3416, 0.773, 0.7436], ["Al", 0.9738, 0.7885, 0.5729], ["N", 0.0675, 0.424, 0.4397], ["Al", 0.5911, 0.287, 0.6326], ["N", 0.9935, 0.5374, 0.4995], ["Al", 0.2928, 0.6915, 0.8423], ["O", 0.7162, 0.6952, 0.6701], ["Al", 0.0179, 0.9062, 0.5087], ["Al", 0.5255, 0.7413, 0.589], ["Al", 0.2975, 0.0538, 0.7725], ["N", 0.7329, 0.4979, 0.5342], ["N", 0.3215, 0.0608, 0.8276], ["Al", 0.307, 0.0602, 0.9139], ["N", 0.5756, 0.5922, 0.6091], ["N", 0.2173, 0.4398, 0.5918], ["Al", 0.8979, 0.5322, 0.5529], ["N", 0.955, 0.7732, 0.6603], ["N", 0.5505, 0.1904, 0.806], ["Al", 0.3013, 0.3239, 0.9246], ["N", 0.2494, 0.1632, 0.7313], ["N", 0.5847, 0.9762, 0.8281], ["Al", 0.0993, 0.9212, 0.9158], ["N", 0.9756, 0.9394, 0.5977], ["N", 0.9248, 0.6489, 0.5868], ["N", 0.1229, 0.2025, 0.5953], ["Al", 0.3098, 0.5448, 0.5629], ["Al", 0.8497, 0.0457, 0.9232], ["N", 0.9653, 0.681, 0.8145]]}, "structure_after_r2scan": {"lattice_angstrom": [[11.592, 0.0, 0.0], [0.0, 11.592, 0.0], [0.0, 0.0, 34.446]], "sites_fractional": [["Ge", 0.0196, 0.9837, 0.4196], ["Ge", 0.289, 0.2276, 0.4351], ["Ge", 0.0069, 0.5768, 0.4422], ["Ge", 0.2288, 0.7756, 0.4294], ["Ge", 0.5742, 0.0547, 0.4373], ["Ge", 0.7278, 0.2979, 0.4212], ["Ge", 0.5353, 0.5322, 0.4156], ["Ge", 0.6783, 0.7011, 0.4238], ["Ge", 0.1347, 0.3536, 0.3954], ["Sn", 0.4031, 0.1138, 0.3825], ["Ge", 0.1333, 0.8723, 0.3732], ["Sn", 0.3576, 0.6375, 0.3849], ["Ge", 0.6234, 0.3924, 0.3698], ["Sn", 0.8677, 0.137, 0.3886], ["Ge", 0.6268, 0.8833, 0.3854], ["Sn", 0.8662, 0.6376, 0.3844], ["Ge", 0.0086, 0.2541, 0.3418], ["Ge", 0.2553, 0.0026, 0.336], ["Ge", 0.0005, 0.7533, 0.3361], ["Ge", 0.2411, 0.4904, 0.3421], ["Ge", 0.5049, 0.2552, 0.3349], ["Ge", 0.7505, 0.9991, 0.3399], ["Ge", 0.4992, 0.7582, 0.3396], ["Ge", 0.7581, 0.5057, 0.3338], ["Ge", 0.125, 0.125, 0.2959], ["Ge", 0.375, 0.375, 0.2959], ["Ge", 0.125, 0.625, 0.2959], ["Ge", 0.375, 0.875, 0.2959], ["Ge", 0.625, 0.125, 0.2959], ["Ge", 0.875, 0.375, 0.2959], ["Ge", 0.625, 0.625, 0.2959], ["Ge", 0.875, 0.875, 0.2959], ["Ge", 0.0041, 0.9959, 0.2552], ["Ge", 0.2459, 0.2541, 0.2552], ["Ge", 0.0041, 0.4959, 0.2552], ["Ge", 0.2459, 0.7541, 0.2552], ["Ge", 0.5041, 0.9959, 0.2552], ["Ge", 0.7459, 0.2541, 0.2552], ["Ge", 0.5041, 0.4959, 0.2552], ["Ge", 0.7459, 0.7541, 0.2552], ["Ge", 0.125, 0.375, 0.2117], ["Sn", 0.375, 0.125, 0.2117], ["Ge", 0.125, 0.875, 0.2117], ["Sn", 0.375, 0.625, 0.2117], ["Ge", 0.625, 0.375, 0.2117], ["Sn", 0.875, 0.125, 0.2117], ["Ge", 0.625, 0.875, 0.2117], ["Sn", 0.875, 0.625, 0.2117], ["Ge", 0.0041, 0.2541, 0.1683], ["Ge", 0.2459, 0.9959, 0.1683], ["Ge", 0.0041, 0.7541, 0.1683], ["Ge", 0.2459, 0.4959, 0.1683], ["Ge", 0.5041, 0.2541, 0.1683], ["Ge", 0.7459, 0.9959, 0.1683], ["Ge", 0.5041, 0.7541, 0.1683], ["Ge", 0.7459, 0.4959, 0.1683], ["Ge", 0.125, 0.125, 0.1276], ["Ge", 0.375, 0.375, 0.1276], ["Ge", 0.125, 0.625, 0.1276], ["Ge", 0.375, 0.875, 0.1276], ["Ge", 0.625, 0.125, 0.1276], ["Ge", 0.875, 0.375, 0.1276], ["Ge", 0.625, 0.625, 0.1276], ["Ge", 0.875, 0.875, 0.1276], ["Ge", 0.9881, 0.0024, 0.0869], ["Ge", 0.2611, 0.2451, 0.0868], ["Ge", 0.0039, 0.4978, 0.0869], ["Ge", 0.2487, 0.7529, 0.0849], ["Ge", 0.5108, 0.9853, 0.0844], ["Ge", 0.7434, 0.2492, 0.0837], ["Ge", 0.4923, 0.5024, 0.0863], ["Ge", 0.7569, 0.7449, 0.0856], ["Ge", 0.1205, 0.3616, 0.0498], ["Sn", 0.3917, 0.1192, 0.0375], ["Ge", 0.1315, 0.898, 0.0487], ["Sn", 0.3523, 0.6066, 0.0351], ["Ge", 0.6136, 0.3795, 0.0452], ["Sn", 0.8448, 0.1002, 0.0347], ["Ge", 0.6236, 0.8453, 0.0418], ["Sn", 0.8913, 0.6266, 0.0364], ["Ge", 0.0267, 0.2164, 0.0098], ["Ge", 0.1911, 0.064, 0.007], ["Ge", 0.0602, 0.7617, 0.0006], ["Ge", 0.2269, 0.4361, 0.9923], ["Ge", 0.4795, 0.2899, 0.9949], ["Ge", 0.7124, 0.9465, 0.9851], ["Ge", 0.5181, 0.7084, 0.9946], ["Ge", 0.7279, 0.504, 0.0007], ["Al", 0.7128, 0.5592, 0.9273], ["N", 0.5027, 0.0198, 0.5595], ["Al", 0.6791, 0.5393, 0.6506], ["N", 0.2537, 0.9036, 0.8984], ["N", 0.2373, 0.9632, 0.5918], ["Al", 0.0891, 0.1478, 0.9289], ["N", 0.8117, 0.2822, 0.8025], ["Al", 0.0622, 0.1874, 0.646], ["Al", 0.8051, 0.4346, 0.7112], ["Al", 0.348, 0.0418, 0.5619], ["N", 0.5949, 0.8853, 0.7044], ["N", 0.5879, 0.4084, 0.6654], ["Al", 0.287, 0.8947, 0.8448], ["Al", 0.3912, 0.1185, 0.7133], ["N", 0.2214, 0.1917, 0.8984], ["N", 0.7873, 0.4391, 0.9559], ["Al", 0.2783, 0.7731, 0.9311], ["N", 0.2087, 0.7931, 0.6586], ["Al", 0.5879, 0.1337, 0.9361], ["Al", 0.7882, 0.1314, 0.6789], ["Al", 0.1736, 0.4047, 0.7926], ["Al", 0.4802, 0.6709, 0.9079], ["Al", 0.9056, 0.3892, 0.4772], ["N", 0.183, 0.7898, 0.8207], ["Al", 0.2504, 0.8271, 0.5601], ["N", 0.577, 0.7979, 0.8989], ["N", 0.6432, 0.1243, 0.6476], ["Al", 0.4339, 0.2912, 0.7816], ["Al", 0.9679, 0.9273, 0.652], ["N", 0.1174, 0.6823, 0.4537], ["N", 0.7421, 0.5364, 0.8179], ["Al", 0.9321, 0.6779, 0.7597], ["Al", 0.5835, 0.771, 0.6672], ["Al", 0.8735, 0.9821, 0.5584], ["N", 0.8039, 0.0773, 0.8622], ["Al", 0.7352, 0.3212, 0.5408], ["Al", 0.4869, 0.9086, 0.5187], ["N", 0.3166, 0.6545, 0.8973], ["Al", 0.8634, 0.4453, 0.7914], ["Al", 0.8509, 0.3525, 0.6213], ["Al", 0.1225, 0.6549, 0.5066], ["Al", 0.5693, 0.0425, 0.7793], ["N", 0.3249, 0.9134, 0.5189], ["N", 0.0724, 0.5555, 0.6682], ["Al", 0.2419, 0.95, 0.6485], ["Al", 0.8465, 0.2938, 0.9438], ["N", 0.5766, 0.8592, 0.6227], ["N", 0.3901, 0.0041, 0.6722], ["Al", 0.4559, 0.4628, 0.641], ["Al", 0.057, 0.5489, 0.8372], ["Al", 0.8193, 0.1787, 0.7594], ["N", 0.4637, 0.0566, 0.9027], ["Al", 0.0276, 0.4001, 0.9178], ["Al", 0.9766, 0.6696, 0.9067], ["Al", 0.597, 0.3377, 0.7146], ["N", 0.412, 0.7783, 0.833], ["N", 0.5932, 0.8017, 0.5443], ["Al", 0.1871, 0.4612, 0.648], ["Al", 0.6883, 0.5209, 0.4824], ["Al", 0.6075, 0.1016, 0.5294], ["Al", 0.6695, 0.8247, 0.7487], ["Al", 0.9369, 0.6007, 0.6402], ["N", 0.4373, 0.316, 0.6144], ["Al", 0.728, 0.7784, 0.5156], ["Al", 0.2382, 0.3016, 0.714], ["Al", 0.2384, 0.9605, 0.476], ["N", 0.8274, 0.4789, 0.6563], ["N", 0.7329, 0.0488, 0.5654], ["N", 0.7894, 0.9009, 0.9406], ["N", 0.7525, 0.1684, 0.9325], ["Al", 0.128, 0.4338, 0.4929], ["Al", 0.2195, 0.1808, 0.8419], ["Al", 0.8115, 0.6664, 0.8412], ["Al", 0.525, 0.3037, 0.4765], ["Al", 0.3867, 0.4746, 0.4949], ["N", 0.3256, 0.5419, 0.6613], ["N", 0.6378, 0.6165, 0.975], ["N", 0.1882, 0.0398, 0.9556], ["Al", 0.4736, 0.0719, 0.8463], ["N", 0.1884, 0.2989, 0.6618], ["N", 0.7096, 0.3022, 0.5952], ["Al", 0.524, 0.3805, 0.9058], ["N", 0.7111, 0.6798, 0.4749], ["Al", 0.6266, 0.4777, 0.8498], ["N", 0.9968, 0.035, 0.9091], ["N", 0.3291, 0.2004, 0.5567], ["Al", 0.7406, 0.7994, 0.9006], ["N", 0.3459, 0.7002, 0.5824], ["N", 0.4502, 0.2696, 0.7272], ["N", 0.732, 0.0189, 0.7691], ["N", 0.9487, 0.9377, 0.8176], ["N", 0.0774, 0.9347, 0.4636], ["Al", 0.5905, 0.5068, 0.5639], ["Al", 0.5094, 0.9108, 0.93], ["Al", 0.8167, 0.7952, 0.6869], ["Al", 0.4543, 0.3005, 0.5602], ["N", 0.9117, 0.5126, 0.7434], ["Al", 0.0244, 0.806, 0.8338], ["Al", 0.3192, 0.7007, 0.6369], ["N", 0.8877, 0.1982, 0.6398], ["Al", 0.5743, 0.8228, 0.845], ["N", 0.5346, 0.2787, 0.9464], ["Al", 0.6219, 0.5522, 0.7782], ["Al", 0.5542, 0.9892, 0.6592], ["Al", 0.7543, 0.1505, 0.607], ["N", 0.8598, 0.2713, 0.5094], ["Al", 0.6203, 0.9343, 0.5799], ["Al", 0.2311, 0.5204, 0.898], ["Al", 0.9628, 0.0472, 0.8566], ["Al", 0.8554, 0.9616, 0.7377], ["N", 0.3541, 0.3213, 0.4764], ["N", 0.5821, 0.2601, 0.5257], ["N", 0.0582, 0.5407, 0.8912], ["Al", 0.7706, 0.226, 0.8806], ["N", 0.4356, 0.7378, 0.6733], ["N", 0.098, 0.0309, 0.666], ["N", 0.9143, 0.3106, 0.8891], ["Al", 0.3614, 0.4257, 0.8379], ["N", 0.0069, 0.0465, 0.534], ["N", 0.5779, 0.0006, 0.4858], ["Al", 0.9903, 0.1967, 0.5216], ["Al", 0.0879, 0.3428, 0.5737], ["N", 0.0598, 0.1525, 0.8289], ["N", 0.1546, 0.9543, 0.7599], ["N", 0.2297, 0.5294, 0.832], ["Al", 0.111, 0.0595, 0.7195], ["Al", 0.0671, 0.5252, 0.7232], ["N", 0.8277, 0.7957, 0.7414], ["N", 0.4329, 0.0018, 0.7512], ["Al", 0.7593, 0.9635, 0.8249], ["N", 0.5766, 0.5372, 0.8977], ["N", 0.6044, 0.212, 0.4413], ["Al", 0.2571, 0.2239, 0.5107], ["N", 0.7769, 0.4253, 0.4493], ["Al", 0.0916, 0.0374, 0.5827], ["Al", 0.9595, 0.2825, 0.8359], ["N", 0.6673, 0.4612, 0.7385], ["Al", 0.4412, 0.7514, 0.7823], ["N", 0.7568, 0.253, 0.7156], ["Al", 0.0377, 0.0346, 0.7888], ["N", 0.5339, 0.4733, 0.4675], ["N", 0.1149, 0.2984, 0.5192], ["N", 0.4287, 0.7757, 0.9548], ["N", 0.2909, 0.3023, 0.811], ["N", 0.8379, 0.9681, 0.6829], ["Al", 0.2706, 0.273, 0.6088], ["N", 0.8166, 0.6529, 0.9007], ["N", 0.9415, 0.3948, 0.5796], ["N", 0.3683, 0.4042, 0.8909], ["N", 0.0815, 0.6921, 0.7372], ["N", 0.1802, 0.4257, 0.7404], ["Al", 0.4261, 0.8792, 0.7107], ["N", 0.8675, 0.8441, 0.5289], ["N", 0.5775, 0.0054, 0.9678], ["N", 0.2414, 0.5407, 0.511], ["N", 0.9586, 0.0905, 0.7455], ["N", 0.1762, 0.4284, 0.9408], ["N", 0.1034, 0.7824, 0.5387], ["N", 0.5098, 0.4421, 0.8096], ["N", 0.742, 0.8099, 0.8446], ["N", 0.0032, 0.2619, 0.9579], ["Al", 0.182, 0.7927, 0.7643], ["N", 0.645, 0.3239, 0.8687], ["N", 0.2499, 0.1163, 0.4703], ["Al", 0.349, 0.6482, 0.7042], ["Al", 0.089, 0.7172, 0.6819], ["N", 0.3329, 0.3265, 0.9805], ["N", 0.0165, 0.805, 0.8867], ["N", 0.4441, 0.463, 0.5458], ["N", 0.1233, 0.7612, 0.9538], ["N", 0.5873, 0.7105, 0.7738], ["N", 0.0183, 0.4128, 0.813], ["Al", 0.6494, 0.2794, 0.8171], ["N", 0.3334, 0.7543, 0.7444], ["Al", 0.9673, 0.7792, 0.5737], ["N", 0.0593, 0.4181, 0.4411], ["Al", 0.5858, 0.2772, 0.6325], ["N", 0.9863, 0.5301, 0.5006], ["Al", 0.2838, 0.6787, 0.843], ["O", 0.7079, 0.6846, 0.671], ["Al", 0.0122, 0.8975, 0.5098], ["Al", 0.5174, 0.7318, 0.59], ["Al", 0.2889, 0.0389, 0.7729], ["N", 0.7258, 0.4887, 0.535], ["N", 0.312, 0.0483, 0.8282], ["Al", 0.3008, 0.0521, 0.9142], ["N", 0.5684, 0.581, 0.61], ["N", 0.2128, 0.4311, 0.5933], ["Al", 0.8906, 0.5236, 0.5534], ["N", 0.9486, 0.7611, 0.6615], ["N", 0.5311, 0.1832, 0.8053], ["Al", 0.2921, 0.3138, 0.9261], ["N", 0.2403, 0.1511, 0.7328], ["N", 0.5788, 0.9682, 0.8268], ["Al", 0.0948, 0.9067, 0.918], ["N", 0.9696, 0.9298, 0.5984], ["N", 0.9166, 0.6394, 0.5878], ["N", 0.1152, 0.1944, 0.5956], ["Al", 0.3039, 0.5368, 0.5642], ["Al", 0.8358, 0.0362, 0.9169], ["N", 0.9575, 0.6657, 0.8159]]}, "definitions": "The barrier for holes is the channel's valence edge less the insulator's, and that for electrons is the insulator's conduction edge less the channel's. By our own rule, the glass's valence edge passes over one filled level for every 20 anions, which in oxides usually puts it 0.2 to 0.7 eV under the highest, and with nitrogen can put it further. Its conduction edge passes over up to as many empty levels that are spread over fewer than ten atoms.", "notes_on_the_results": {"caveats": ["The channel has next to no gap in this calculation, and any that the real one has would lower the barrier for electrons."], "why_null": "Most of this design's stacks have no gap, so charge can cross their interfaces and pin the line-up. The mean barriers are left null, as are those of each stack with no gap."}, "run_times": ["r²SCAN and HSE06 on the channel's crystal in our DFT code (8 atoms): 55 s on 16 vCPUs (Intel Xeon).", "melt, quench and vibrations of the glass with PET-MAD, 6 runs (142 atoms): 3,089 to 3,964 s each on 4 vCPUs (AMD EPYC).", "r²SCAN relaxation of the glass in our DFT code, 6 runs (142 atoms): 77 to 174 s each on 16 vCPUs (AMD EPYC, Intel Xeon).", "levels of the glass in our DFT code, once with HSE06 and twice with dielectric-dependent PBE0, 6 runs (142 atoms): 147 to 551 s each on 16 vCPUs (AMD EPYC, Intel Xeon).", "melt and quench of the insulator on the channel with PET-MAD, 10 runs (289 atoms): 606 to 1,936 s each on 16 vCPUs (AMD EPYC, Intel Xeon).", "r²SCAN relaxation of the stack in our DFT code, 10 runs (289 atoms): 290 to 806 s each on 16 vCPUs (AMD EPYC, Intel Xeon)."]}